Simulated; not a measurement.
{"formula": "V2MoF8", "space_group": "C2/m", "property": "lattice thermal conductivity", "of": {"temperature_K": 300}, "method": {"name": "the phonons' Boltzmann equation with three-phonon, four-phonon and isotope scattering but none by electrons or spins, and wave-like tunnelling between branches, on forces from r²SCAN+U", "program": "The DFT code, phono3py 4.13 and FourPhonon 1.3, with our own scripts for the force constants", "known_error": "In our test on six metals, against the lattice's part in published calculations that have the electrons' scattering, three came within 15% and three were about 2 to 4 times too high, and four carbides and nitrides that we checked for their high values were 4 to 9 times too high."}, "notes": ["The crystal is taken as perfectly ordered, and any mixing of its elements on one kind of site, as in a solid solution, would usually lower the conductivity, and greatly if their masses differ widely.", "The conductivity is a mean over directions, for the perfect lattice as it is at 0 K, whether or not that survives to this temperature.", "The force constants were fitted to the forces in 64 randomly displaced supercells, without the long-range forces of Born charges, which need a gap.", "The forces are those of the antiferromagnetic state that was calculated, at 0 K. Heat that the spins carry is left out, and so is their scattering of phonons. That scattering would lower the lattice's part, above all where the spins are disordered.", "The strongest bonds set the cubic forces' share, which says little of a loosely held atom.", "The carriers' medians are weighted by the heat that each mode carries, and that of the free path needn't be the product of the other two. These medians follow whichever modes still carry the heat, so more scattering can raise them.", "Branches are counted from the lowest at each wavevector.", "The phonons' mesh has 770 wavevectors, and a listed mode's share of the heat is that of all its equivalent wavevectors together. The modes nearest Γ also stand for the longer waves that the mesh misses, so their shares, and those of the lowest frequencies, depend on the mesh.", "Tunnelling between branches is in the conductivity, and is left out of the shares of the heat and of the medians.", "An element's sites are numbered in the order in which the structure lists them.", "The heat capacity and the diffusivity too are the vibrations' alone.", "The supercells' electrons are smeared by 0.2 eV, which weakens any anomaly that comes from the Fermi surface.", "Wavevectors q are in the reciprocal axes of the conventional cell.", "The remaining notes are on the crystal's structure and ground state.", "r²SCAN+U can choose the wrong magnetic order, or give one to a crystal that really has none."], "caution": "Some of these results are doubtful; see the notes after them.", "values": {"conductivity_W_per_m_K": 5.7, "conductivity_by_axis_W_per_m_K": {"a": 5.3, "b": 6.9, "c": 4.8}, "principal_conductivities_W_per_m_K": [4.4, 5.7, 6.9], "isotopically_pure_conductivity_W_per_m_K": 5.7, "conductivity_in_100_nm_grains_W_per_m_K": 4.2, "conductivity_by_axis_within_one_100_nm_grain_W_per_m_K": {"a": 3.7, "b": 5.2, "c": 3.7}, "frequency_below_which_heat_is_carried_in_100_nm_grains_cm-1": {"50%": 77, "90%": 260}, "percent_of_heat_by_the_lowest_three_branches_in_100_nm_grains": 64, "lattice_thermal_diffusivity_mm2_per_s": 2.1, "isochoric_heat_capacity_MJ_per_m3_K": 2.72, "heat_carriers": {"median_free_path_nm": 25, "median_speed_km_per_s": 2.7, "median_lifetime_ps": 8.8, "percent_of_heat_capacity_that_carries_half_the_heat": 1.2}, "frequency_below_which_heat_is_carried_cm-1": {"50%": 60, "90%": 208}, "percent_of_heat_by_frequency_cm-1": {"0 to 50": 38, "50 to 100": 35, "100 to 150": 11, "150 to 200": 5, "200 to 250": 3, "250 to 300": 2, "300 to 350": 2, "over 350": 4}, "percent_of_heat_by_branch": {"1": 28, "2": 29, "3": 16, "4": 5, "5": 3, "6": 2, "7 to 33": 17}, "modes_that_carry_the_most_heat": [{"branch": 1, "at": "q = (0, 0, 1/11)", "equivalent_wavevectors": 2, "frequency_cm-1": 15, "speed_km_per_s": 3.1, "lifetime_ps": 99, "percent_of_heat": 2.8}, {"branch": 1, "at": "q = (0, 1/7, 1/11)", "equivalent_wavevectors": 4, "frequency_cm-1": 22, "speed_km_per_s": 3.0, "lifetime_ps": 54, "percent_of_heat": 2.3}, {"branch": 3, "at": "q = (0, 1/7, 0)", "equivalent_wavevectors": 2, "frequency_cm-1": 46, "speed_km_per_s": 6.4, "lifetime_ps": 17, "percent_of_heat": 1.9}, {"branch": 3, "at": "q = (1/5, 0, 0)", "equivalent_wavevectors": 2, "frequency_cm-1": 41, "speed_km_per_s": 5.7, "lifetime_ps": 21, "percent_of_heat": 1.8}, {"branch": 2, "at": "q = (1/5, 1/7, 0)", "equivalent_wavevectors": 4, "frequency_cm-1": 38, "speed_km_per_s": 3.9, "lifetime_ps": 24, "percent_of_heat": 1.7}, {"branch": 3, "at": "q = (1/5, 1/7, 0)", "equivalent_wavevectors": 4, "frequency_cm-1": 53, "speed_km_per_s": 5.4, "lifetime_ps": 13, "percent_of_heat": 1.7}, {"branch": 2, "at": "q = (0, 1/7, 0)", "equivalent_wavevectors": 2, "frequency_cm-1": 19, "speed_km_per_s": 2.8, "lifetime_ps": 76, "percent_of_heat": 1.6}, {"branch": 1, "at": "q = (1/5, 1/7, 0)", "equivalent_wavevectors": 4, "frequency_cm-1": 21, "speed_km_per_s": 2.4, "lifetime_ps": 58, "percent_of_heat": 1.6}], "heat_capacity_weighted_anharmonic_linewidth_percent_of_frequency": 2.3, "cubic_forces_at_classical_thermal_displacements_percent_of_harmonic": 20, "four_phonon_percent_of_heat_carrying_phonons_scattering": 9, "tunnelling_percent_of_conductivity": 8}, "structure": {"cell": {"a": 9.659, "b": 6.962, "c": 4.182, "beta": 90.98}, "sites": [["V", "4i", 0.38, 0, 0.7494], ["Mo", "2a", 0, 0, 0], ["F", "4i", 0.18, 0, 0.7447], ["F", "4i", 0.4068, 0, 0.2477], ["F", "8j", 0.1013, 0.2192, 0.243]], "relaxed_in": "r²SCAN+U (U = 1 eV on V and 2.7 eV on Mo)", "starting_structure": "a calculated one from the Alexandria database"}, "ground_state": {"method": "r²SCAN+U", "program": "dft", "energy_above_hull_meV_per_atom": 70, "magnetic_order": "antiferromagnetic", "kind_of_order_is_decided_in_this_method": false}, "notes_on_the_results": {"notes": ["The direction of the lowest principal value lies 31° from the normal to a and b.", "In r²SCAN+U the crystal has no gap, or one of under 0.1 eV. Heat that electrons carry, which is most of a good metal's, is left out, and so is their scattering of phonons. In our test, InAs, InSb and black phosphorus, whose calculated gaps are under 0.1 eV, came within 13% of their measured conductivities. Cu, TiC and θ-TaN came within 15% of the lattice's part in published calculations that have that scattering, but W was 4 times as high. Al was about 2 to 3.5 times as high as published even without it. TiN, HfN, TaC and NbC, which were checked for their high values, were 4 to 9 times as high as published lattice parts.", "The conductivity would be 10% higher without four-phonon scattering, and 1% lower in the relaxation-time approximation.", "Our own correction for the longest sound waves, which phono3py's mesh samples poorly, gives 11% of the conductivity.", "The grains' walls are taken to scatter every phonon. The conductivity in grains includes 0.43 W/(m K) of tunnelling, which was calculated again with the walls' scattering added to the modes' widths. The values by axis within one grain include tunnelling.", "Tunnelling isn't calculated again for the mean values without four-phonon scattering and with one isotope of each element, but is held at 0.42 W/(m K).", "By the fitted force constants, the lowest optical mode at Γ is 83 cm⁻¹, with 100% of its kinetic energy on F (58% on F3 and 36% on F1); and the lowest mode of the waves that double the cell, at the zone-boundary point q = (1, 0, 0), is 52 cm⁻¹, moving the atoms mostly along c, with 41% of its kinetic energy on F (25% on F3), 38% on Mo and 20% on V. A mode can be low because its atoms are heavy, so these shares needn't show which atom is held most loosely.", "A separate calculation of its harmonic spectrum, by frozen waves, found no imaginary mode at its own wavevectors.", "The remaining notes are on the crystal's structure and ground state.", "The lowest calculated mixture of competing phases rests on the fitted energy of Mo, with which that metal's compounds are usually off by 0.1 eV for each of its atoms, and seldom by over 0.3. Alloys and other metal-rich compounds of Mo are left out in r²SCAN+U, and one of them might lower the mixture.", "The magnetic order is undecided, since the lowest states are too close to rank with confidence.", "The ground state's Fermi level lies less than 0.1 eV above a gap of about 0.9 eV, with 2 electrons between them for every 22 atoms, and about 0.1 eV below a gap of about 2.4 eV, with 2 holes between them for every 22 atoms.", "The crystal comes out as a metal with its U, which suits insulators: a U favours moments, and an order of charges or orbitals that would open a gap can be missed."]}, "run_times": {"this_property": ["Drawing of randomly displaced supercells: 3 s on 4 vCPUs (AMD EPYC).", "r²SCAN+U single point, 68 runs (spin-polarised): from 65 s (66 atoms, 24 k-points) to 23 min (110 atoms, 48 k-points) on 16 vCPUs, summing to 6.6 h.", "phono3py and FourPhonon, phonon Boltzmann transport with three-phonon scattering and randomly sampled four-phonon processes, after a fit of force constants to given forces (11 atoms, 770 three-phonon q-points): 4.2 min on 16 vCPUs (Intel Xeon).", "Together these used 106 vCPU-hours."]}}